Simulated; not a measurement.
{"formula": "K4Na2Si6O15", "space_group": "C2/c", "property": "point defect", "of": {"defect": "Ba on K's site", "site": ["K", "8f", 0.0634, 0.1257, 0.1686]}, "method": {"name": "r²SCAN supercell at one k-point, searched from several starting structures in PBEsol, relaxed in VASP, given its energies by single points in our DFT code, corrected for its size, and set against HSE06's band edges", "program": "VASP 6.6.1 for the supercells' structures, with our DFT code for their energies, our DFT code for the band edges and the permittivity, and pydefect 0.10.1 for the correction", "known_error": "Twenty donors' levels were 0.15 eV from measured ones on average, but the seven deeper than 0.1 eV were 0.4 off and the worst 1.4; formation energies were 0.5 eV off for Schottky and Frenkel pairs, nearly all in halides, and a like calculation of neutral oxygen vacancies was 0.8 eV off. All those tests but the oxygen vacancies' had VASP's energies for the supercells, and not our DFT code's. The cells weren't relaxed again in our DFT code, which would usually change the energies only slightly."}, "notes": ["Charges from +1 to −1 were calculated, in a supercell of 108 atoms whose images lie 10.5 Å apart. There, at one mean-value k-point, away from Γ, VASP relaxed eleven defect structures with PBEsol, and then, with r²SCAN, the best at each charge that the defect held. A relaxation stops, often at its first step in the second functional, once it is predicted to gain under 4 meV more in the first or 8 meV in the second, and that gain is counted. One that runs out of steps may have up to 50 meV left. The size correction (after Kumagai and Oba) uses a static permittivity of 5.1 to 6.9 by axis. Of two sites it is on the one that is lowest at a charge of +1, by 0.02 eV in PBEsol. Its other charges were started only there, and on another site its levels may differ.", "The remaining notes are on the crystal's structure and ground state.", "The gap in r²SCAN is typically 20 to 30% too narrow, by our tests."], "caution": "Some of these results are doubtful; see the notes after them.", "values": {"host_band_gap_eV": 5.99, "stable_charges": [1, 0], "further_charges_may_be_stable": true, "transition_levels": [{"charges": "+1/0", "above_valence_band_eV": 5.78, "below_conduction_band_eV": 0.21, "kind": "shallow donor"}], "formation_energy_with_fermi_level_at_valence_band_top_eV": {"+1": -3.78, "0": 2.0}, "formation_energy_with_fermi_level_in_mid_gap_eV": -0.78, "growth_for_these_energies": {"favours_the_defect": "most", "chemical_potentials_from_elements_at_0_K_eV": {"Ba": -2.14, "K": -0.6}, "in_equilibrium_with": ["elemental Si", "solid K₂Si₂O₅ (structure by analogy)", "solid BaSiO₃ from the Materials Project", "solid K₄BaSi₃O₉ from the Materials Project"]}}, "structure": {"cell": {"a": 19.759, "b": 7.329, "c": 12.685, "beta": 117.91}, "sites": [["K", "8f", 0.0634, 0.1257, 0.1686], ["K", "8f", 0.2479, 0.3167, 0.1634], ["Na", "8f", 0.0813, 0.4121, 0.5904], ["Si", "8f", 0.0665, 0.2463, 0.887], ["Si", "8f", 0.1507, 0.1076, 0.5007], ["Si", "8f", 0.1746, 0.4531, 0.3856], ["O", "4e", 0, 0.7249, 0.25], ["O", "8f", 0.0422, 0.3157, 0.9815], ["O", "8f", 0.0867, 0.0254, 0.8961], ["O", "8f", 0.1321, 0.3089, 0.435], ["O", "8f", 0.1441, 0.1144, 0.6194], ["O", "8f", 0.1457, 0.3434, 0.9021], ["O", "8f", 0.1596, 0.4164, 0.2545], ["O", "8f", 0.234, 0.04, 0.5144]], "relaxed_in": "r²SCAN", "starting_structure": "a measured one from the Crystallography Open Database"}, "ground_state": {"method": "r²SCAN", "program": "our DFT code", "energy_above_hull_meV_per_atom": 4, "magnetic_order": "none"}, "notes_on_the_results": {"notes": ["Aligned by the mean electrostatic potential, HSE06's valence-band top lies 0.82 eV below r²SCAN's, and its conduction-band bottom 0.27 eV above r²SCAN's, whose gap is 4.90 eV with the supercell's settings. Unless it is said below, a deep level stays put while those edges move, so its depth changes by that edge's shift.", "The formation energies and levels are from single points in our DFT code with r²SCAN, at the same k-point, on the structures that VASP relaxed: the perfect cell's and the defect's at a charge of +1. The elements' energies are our DFT code's too, as the chemical potentials are. The structures, the spins, the orbitals that decide which states count and the band masses are VASP's. So are r²SCAN's own gap and band edges above.", "The level (+1/0) is shallow: no deeper state of its electron was found by a search that began in PBEsol, and a hydrogen-like model with a calculated band mass of 0.51 free-electron masses binds it by roughly 0.21 eV.", "At a charge of +1, it has 5 O at 2.56 to 2.88 Å, where K had 5 O at 2.61 to 2.92 Å.", "These energies put the crystal 4 meV per atom above its competing phases of other formulas, which is within the functional's error, so it is taken as level with them, which narrows the chemical potentials' range or fixes them.", "At a charge of −1 the extra electrons spread widely from each of the search's usual starting structures that settled in PBEsol, whose conduction band lies too low. So four distorted starting structures were relaxed again at a k-point where that band lies 0.53 eV higher. None gave a settled structure with those electrons localised in the gap. A DX centre isn't ruled out.", "O₂ is taken as no richer than at 1000 K and 1 bar, and all else is at 0 K. With the Fermi level less than 3.78 eV above the valence-band top its energy is below zero, so it would form until it had pushed the Fermi level back.", "Only the nearest neighbours are listed, so longer bonds may be left out. HSE06 often makes so wide a gap too narrow, by a few tenths of an eV or, in the widest, by over 2 eV, so levels may lie further from one edge or both than is given, and one just inside the true gap may be missed. The edges' error also passes into the formation energies of charged states, and of those with a shallow or localised carrier."]}, "run_times": {"this_property": ["Our DFT code, r²SCAN single point (54 atoms, 16 k-points): 23 s on 4 vCPUs (AMD EPYC).", "Our DFT code, HSE06 single point with band energies (54 atoms, 12 k-points, bands at 2 k-points): 6.3 min on 32 vCPUs (Intel Xeon).", "Our DFT code, r²SCAN single point with band energies (54 atoms, 30 k-points, bands at 4 k-points): 27 s on 4 vCPUs (Intel Xeon 6975P-C).", "Our DFT code, r²SCAN DFPT Γ-point phonons, permittivity and Born charges with their ground state (54 atoms, 16 k-points, further k-points of its own for the field's response): 2.1 min on 16 vCPUs (AMD EPYC).", "pydefect, finite-size charge corrections, 11 runs: 2 to 4 s each on 4 vCPUs (AMD EPYC), summing to 29 s.", "Our DFT code, r²SCAN single point, 2 runs (108 atoms, 1 k-point): 35 s and 42 s (charged cell) on 4 vCPUs (Intel Xeon).", "Its runs, timed or not, include those on the perfect crystal, and any on an element, but not those behind its hull of competing phases."]}}